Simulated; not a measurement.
{"formula": "WS2", "space_group": "P6_3/mmc", "property": "point defect", "of": {"defect": "N on S's site"}, "method": {"name": "r²SCAN+rVV10 supercell at one k-point, searched from several starting structures in PBEsol, corrected for its size, and set against HSE06's band edges", "program": "VASP 6.6.1, with our DFT code for the band edges and the permittivity, and pydefect 0.10.1 for the correction", "known_error": "Twenty-four acceptors' levels were 0.26 eV from measured ones on average, and mostly too deep; formation energies were 0.5 eV off for Schottky and Frenkel pairs, nearly all in halides, and a like calculation of neutral oxygen vacancies was 0.8 eV off."}, "notes": ["Charges from +1 to −1 were calculated, in a supercell of 54 atoms whose images lie 9.5 Å apart. There, at one mean-value k-point, away from Γ, VASP relaxed six defect structures with PBEsol, and then, with r²SCAN+rVV10, the best at each charge that the defect held. A relaxation stops, often at its first step in the second functional, once it is predicted to gain under 4 meV more in the first or 8 meV in the second, and that gain is counted. One that runs out of steps may have up to 50 meV left. The size correction (after Kumagai and Oba) uses a static permittivity of 5.2 to 13.2 by axis.", "N₂ is taken as no richer than at 1000 K and 1 bar, and all else is at 0 K.", "The remaining notes are on the crystal's structure and ground state.", "A crystal with this formula and space group has been made, but this one began from another, predicted structure, and needn't have the same arrangement of atoms.", "The gap in r²SCAN+rVV10 is typically 20 to 30% too narrow, by our tests."], "caution": "Some of these results are doubtful; see the notes after them.", "structure": {"cell": {"a": 3.173, "c": 12.623}, "sites": [["W", "2b", 0, 0, 0.25], ["S", "4f", "1/3", "2/3", 0.1263]], "relaxed_in": "r²SCAN+rVV10", "starting_structure": "a calculated one from the Open Quantum Materials Database"}, "values": {"host_band_gap_eV": 1.66, "stable_charges": [0, -1], "transition_levels": [{"charges": "0/-1", "above_valence_band_eV": 0.29, "below_conduction_band_eV": 1.37, "kind": "probably a shallow acceptor"}], "formation_energy_with_fermi_level_at_valence_band_top_eV": {"0": 1.44, "-1": 1.73}, "formation_energy_with_fermi_level_in_mid_gap_eV": 0.9, "growth_for_these_energies": {"favours_the_defect": "most", "chemical_potentials_from_elements_at_0_K_eV": {"N": -1.03, "S": -1.35}, "in_equilibrium_with": ["N₂ gas at 1000 K and 1 bar", "solid WN from OQMD"]}, "unpaired_electrons": {"0": 1, "-1": 0}}, "ground_state": {"method": "r²SCAN+rVV10", "program": "our DFT code", "energy_above_hull_meV_per_atom": 6, "magnetic_order": "none"}, "notes_on_the_results": {"notes": ["Aligned by the mean electrostatic potential, HSE06's valence-band top lies 0.23 eV below r²SCAN+rVV10's, and its conduction-band bottom 0.19 eV above r²SCAN+rVV10's, whose gap is 1.23 eV with the supercell's settings. These values leave out spin–orbit coupling, which narrows the ground state's gap by 0.06 eV. Unless it is said below, a deep level stays put while those edges move, so its depth changes by that edge's shift.", "At a charge of 0 the hole has a wide orbital made of the band's own states, so that hole's energy is counted from the valence-band top, and moves with it from r²SCAN to HSE06.", "At a charge of −1, it has 3 W at 2.03 Å, where S had 3 W at 2.41 Å, and lies 0.5 Å off the site. At a charge of 0, with one unpaired electron and 53% of the atoms' spin on one N and three W, it has 3 W at 2.02 Å, where S had 3 W at 2.41 Å, and lies 0.5 Å off the site.", "The following capture's numbers are only for information, and aren't settled, since a carrier has a wide orbital, which so small a cell confines. At a charge of 0 the defect can capture an electron from the conduction-band bottom, which frees 1.37 eV. The atoms then move, by 0.5 amu^½ Å in mass-weighted distance, and give 0.03 eV to phonons, so the emission peaks at 1.34 eV. They relax too little within the cell for the phonons' energy to be told from noise, but by a classical estimate the band is 0.10 eV wide at half its height at 300 K. As it came, that energy is 55 meV, for a Huang–Rhys factor of 0.6, which is only for information. The two states' parabolas cross 13.4 eV up, which is the classical barrier to capture without light. Any error in HSE06's gap passes into these energies.", "These further numbers aren't settled. At a charge of 0 the search for a trapped hole found one that is bound by 0.51 eV, but only 13% of it lies on its leading atom. The distortion that traps the hole costs 0.07 eV, so that its light would peak at 1.08 eV.", "With the Fermi level at the valence-band top, the formation energy is 1.61 eV at a charge of +1. By these runs that charge is never stable, and in a larger cell the defect may not keep it.", "The level (0/−1) is probably shallow, since nearly all of its depth is the correction for the cell's size. Only the nearest neighbours are listed, so longer bonds may be left out.", "The remaining notes are on the crystal's structure and ground state.", "The crystal lies 6 meV per atom above another structure of this formula, a measured one (COD 9012191) in space group P6_3/mmc too but with its atoms arranged differently."]}, "run_times": {"this_property": ["Our DFT code, r²SCAN single point, 2 runs (6 atoms): 3 s (98 k-points) and 4 s (432 k-points) on 4 vCPUs (AMD EPYC).", "Our DFT code, r²SCAN single point with band energies, 4 runs (6 atoms): from 3 s (98 k-points, bands at 14 k-points) to 6 s (243 k-points, bands at 4 k-points) on 4 vCPUs (AMD EPYC), summing to 19 s.", "Our DFT code, HSE06 single point with band energies (6 atoms, 243 k-points, bands at 4 k-points): 52 s on 16 vCPUs (AMD EPYC).", "Our DFT code, r²SCAN DFPT Γ-point phonons, permittivity and Born charges with their ground state (6 atoms, 243 k-points, further k-points of its own for the field's response): 17 s on 16 vCPUs (AMD EPYC).", "pydefect, finite-size charge corrections, 12 runs: 2 to 4 s each on 4 vCPUs (AMD EPYC), summing to 33 s.", "Its runs, timed or not, include those on the perfect crystal, and any on an element, but not those behind its hull of competing phases."]}}